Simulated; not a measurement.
{"formula": "Y2Zn17", "space_group": "P6_3/mmc", "property": "plasma frequency and Fermi velocity", "method": {"name": "r²SCAN", "program": "The DFT code and BoltzTraP2 26.3.1", "known_error": "In our tests on 28 metals, its plasma frequencies missed the measured ones by 13% in the median and were mostly too high, most of all in the magnets Fe and FeSn, at 1.7 and 2.6 times the measured."}, "notes": ["BoltzTraP2 interpolated the bands from 10261 irreducible k-points. The sums over the Fermi surface are at 300 K, without spin–orbit coupling. The plasma frequency is Drude's, unscreened. All electrons are taken to have one mean free path λ, which isn't calculated. Correlations that make electrons heavier are left out."], "structure": {"cell": {"a": 8.859, "c": 8.637}, "sites": [["Y", "2b", 0, 0, 0.25], ["Y", "2c", "1/3", "2/3", 0.25], ["Zn", "4f", "1/3", "2/3", 0.6016], ["Zn", "6g", 0.5, 0, 0], ["Zn", "12j", 0.369, 0.0397, 0.25], ["Zn", "12k", 0.1623, 0.3246, 0.0197]], "relaxed_in": "r²SCAN", "starting_structure": "a calculated one from the Materials Project"}, "values": {"plasma_frequency_eV": 4.06, "rms_fermi_velocity_1e5_m_per_s": 6.48, "resistivity_times_mean_free_path_1e-16_ohm_m2": 20.8, "lowest_plasma_frequency_eV": 3.96, "highest_plasma_frequency_eV": 4.24, "resistivity_times_mean_free_path_along_best_axis_1e-16_ohm_m2": 19.6, "resistivity_times_mean_free_path_along_worst_axis_1e-16_ohm_m2": 21.6}, "ground_state": {"method": "r²SCAN", "program": "dft", "energy_above_hull_meV_per_atom": 0, "magnetic_order": "none"}, "notes_on_the_results": {"notes": ["The plasma frequency is 3.96 eV in the ab plane and 4.24 along c, with a root mean square of 4.06. On their own k-mesh, these sums have 0.23 states per eV and atom at the Fermi level.", "The resistivity times λ is 21.6 × 10⁻¹⁶ Ω m² in the ab plane and 19.6 along c, with a harmonic mean of 20.8."]}, "run_times": {"this_property": ["r²SCAN single point with band energies, 25 runs (38 atoms, 5×5×5 k-mesh): from 30 s (bands at 24 k-points) to 8.4 min (bands at 320 k-points) on 16 vCPUs (Intel Xeon), summing to 1.9 h.", "BoltzTraP2, band interpolation and Boltzmann transport, 6 runs (38 atoms, 9 bands): from 3 s (24 irreducible k-points) to 23 s (1,440 irreducible k-points) on 4 vCPUs (Intel Xeon), summing to 47 s.", "BoltzTraP2, band interpolation and Boltzmann transport, 2 runs (38 atoms, 9 bands): 2.1 min (3,718 irreducible k-points) and 12 min (10,261 irreducible k-points) on 32 vCPUs (AMD EPYC).", "Together these used 39 vCPU-hours."]}}